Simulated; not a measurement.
{"formula": "Sc5ZrCo6", "space_group": "Cmmm", "property": "orbital make-up of the electronic states", "method": {"name": "r²SCAN, with Löwdin's projections of the states", "program": "our DFT code", "known_error": "In our tests on 61 crystals, our DFT code and VASP agreed within 0.05 eV on a centre and 1 point on a share nine times in ten, but another choice of orbitals often changes a share by 10 to 60% of itself, and typically moves a centre by 0.1 eV, or by 0.3 for an early metal's d and 0.7 for a metal's p."}, "notes": ["Our DFT code projects the states on free atoms' orbitals, made orthogonal by Löwdin's method, and our own script averages over energy, so counts and shares are approximate.", "A shell's centre is the mean energy of the middle 80% of its filled states, over all its element's atoms, and its marks are the means around their 10% and 90% points. Its count includes its share of the bonds, so a formally empty shell has one too.", "Energies are from the Fermi level, and states are counted down to −12 eV, or −17 for Sc 3d and Zr 4d. A shell may have gaps between its marks, so its centre is a mean and needn't be a level. Weight in a distant band can pull a mark far out, and the centre too.", "Densities of states are of both spins, and are converged to about 5%, except beside narrow peaks and in dips. Those at the Fermi level are averaged over about 0.1 eV, so beside a steep edge they take in its tail.", "The rest of the states lies in shells that aren't named, such as most elements' outer s, or in no orbital, as between the atoms. Most metals' empty p shells aren't projected on, so their neighbours' counts and shares take in part of that weight.", "The d shell of Sc is wide enough to take in part of the neighbours' states, so its weight in the filled states and at the Fermi level can be too high.", "The remaining notes are on the crystal's structure and ground state.", "r²SCAN can give a metal moments that are too large, or that the real one lacks, and can choose the wrong order."], "structure": {"cell": {"a": 4.455, "b": 13.361, "c": 6.301}, "sites": [["Sc", "2a", 0, 0, 0], ["Sc", "4i", 0, 0.3332, 0], ["Sc", "4j", 0, 0.3314, 0.5], ["Zr", "2d", 0, 0, 0.5], ["Co", "4l", 0, 0.5, 0.2541], ["Co", "8n", 0, 0.1651, 0.2509]], "relaxed_in": "r²SCAN", "starting_structure": "a calculated one from the Alexandria database"}, "values": {"filled_shells": {"Sc 3d": {"electrons_per_atom": 2.0, "centre_eV": -1.71, "lower_mark_eV": -3.4, "upper_mark_eV": -0.5}, "Zr 4d": {"electrons_per_atom": 3.3, "centre_eV": -2.18, "lower_mark_eV": -3.6, "upper_mark_eV": -0.7}, "Co 3d": {"electrons_per_atom": 7.9, "centre_eV": -1.7, "lower_mark_eV": -2.9, "upper_mark_eV": -0.7}}, "states_at_the_fermi_level_per_eV_per_atom": 0.36, "mean_states_per_eV_per_atom_in_ranges_from_the_fermi_level": {"−1.5 to 0 eV": 1.5, "−0.3 to 0 eV": 0.41, "0 to 0.3 eV": 0.35, "0 to 1.5 eV": 0.39}, "shares_at_the_fermi_level_percent": {"Sc 3d": 31, "Co 3d": 22, "Zr 4d": 10, "the rest": 36}, "states_at_the_fermi_level_per_eV_per_atom_of_its_element": {"Sc 3d": 0.27, "Zr 4d": 0.43, "Co 3d": 0.16}}, "ground_state": {"method": "r²SCAN", "program": "our DFT code", "energy_above_hull_meV_per_atom": 0, "magnetic_order": "ferromagnetic"}, "notes_on_the_results": {"notes": ["Within 1.5 eV of the Fermi level the density of states, per eV and atom and averaged over about 0.1 eV, is highest (2.92) at the lower end of that range. Within 1.5 eV of the Fermi level it is lowest (0.34) at +0.50 eV."]}, "run_times": {"this_property": ["Our DFT code, r²SCAN single point with density of states (12 atoms, 486 k-points, 2,816-point k-mesh for the density of states, spin-polarised): 2.1 min on 16 vCPUs (AMD EPYC)."]}}